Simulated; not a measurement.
{"formula": "RuOClF", "space_group": "Imm2", "property": "relaxed structure and formation energy", "method": {"name": "r²SCAN+rVV10", "program": "dft", "known_error": "On layered crystals in our tests, it missed measured formation enthalpies by 0.08 eV per atom and volumes by 1.9% on average. Its competing phases and elements may have used any of our builds. Put on one zero, their energies agreed within 0.13 meV per atom in nine of ten, but about one magnetic run in fifty ended in another state."}, "notes": ["A learned potential took the relaxation's first steps, and DFT finished it. No distortion of lower symmetry was looked for, except any that an order of spins or orbitals brings, so the crystal may be unstable against one.", "The hull is built from a list of measured and predicted phases of these elements, in the same method. Most of those were relaxed by a learned potential and then loosely by DFT, which in a few left the potential's cell as it was.", "In our tests the cohesive energies of 22 transition metals missed by 0.4 eV per atom on average, and a compound carries its elements' errors in proportion.", "The formation energy is relative to hcp Ru, O₂ molecules, Cl₂ molecules and F₂ molecules.", "Our list of phases has no other structure of this formula, so none was compared.", "Its gap is called direct or indirect in the zone of the magnetic cell, which is twice as large as the crystal's primitive cell and folds its bands.", "Without a U, the gap in r²SCAN+rVV10 of a compound with moments on an open d shell can be several times too narrow.", "The calculation leaves out spin–orbit coupling, which is strong on Ru, and can change or remove the moments, and with them the order and any gap.", "r²SCAN+rVV10 can choose the wrong magnetic order, or give one to a crystal that really has none."], "values": {"formation_energy_eV_per_atom": -1.303, "energy_above_hull_meV_per_atom": 42, "cohesive_energy_eV_per_atom": 4.24, "band_gap_eV": 0.83, "gap_is_direct": false, "least_direct_gap_eV": 0.88, "density_g_per_cm3": 4.79, "volume_Å3_per_atom": 14.86, "magnetic_order": "antiferromagnetic", "kind_of_order_is_decided_in_this_method": true, "net_moment_μB_per_formula_unit": 0.0, "dimensions_of_bonding": 2, "is_polar": true, "nearest_neighbours_Å": {"Ru–O": 1.83, "Ru–F": 2.11, "Ru–Cl": 2.3}, "neighbours": {"Ru": "2 O at 1.83 Å (176° apart), 2 F at 2.11 Å and 2 Cl at 2.30 Å [RuO₂F₂Cl₂ octahedron, uneven bonds, angles 81 to 105°]", "O": "2 Ru at 1.83 Å (176° apart)", "Cl": "2 Ru at 2.30 Å (93° apart)", "F": "2 Ru at 2.11 Å (105° apart)"}, "shortest_distances_of_other_pairs_Å": {"Ru–Ru": 3.34}, "lowest_mixture_of_other_formulas": [{"formula": "RuCl2F2", "space_group": "Cmmm", "share_of_atoms": 0.625, "formation_energy_eV_per_atom": -1.411, "structure_is_from": "our own calculations"}, {"formula": "RuO2", "space_group": "P4_2/mnm", "share_of_atoms": 0.375, "formation_energy_eV_per_atom": -1.236, "structure_is_from": "the Materials Project"}], "energy_above_that_mixture_meV_per_atom": 42}, "structure": {"cell": {"a": 3.34, "b": 3.649, "c": 9.752}, "sites": [["Ru", "2a", 0, 0, 0], ["O", "2b", 0, 0.5, 0.0063], ["Cl", "2b", 0, 0.5, 0.3372], ["F", "2b", 0, 0.5, 0.6317]], "relaxed_in": "r²SCAN+rVV10", "before_relaxation": {"source": "a calculated one from the Open Quantum Materials Database", "space_group": "Imm2", "cell": {"a": 3.355, "b": 3.671, "c": 9.683}, "sites": [["Ru", "2a", 0, 0, 0], ["O", "2b", 0, 0.5, 0.007], ["Cl", "2b", 0, 0.5, 0.3371], ["F", "2b", 0, 0.5, 0.636]]}}, "notes_on_the_results": {"notes": ["Through its 2 O, 2 Cl and 2 F, Ru shares edges with 2 Ru, and corners with 2 Ru (Ru–O–Ru 176°).", "The strongest bonds, judged by their lengths, form layers, and the shortest contact between those is Cl–F at 3.18 Å."]}, "run_times": {"relaxation_and_ground_state": ["The learned potential PET-MAD, first guess at the structure, which DFT may not use (4 atoms): 9 s on 4 vCPUs (AMD EPYC).", "r²SCAN+rVV10 single point, 10 runs: from 7 s (4 atoms, 480 k-points, light settings) to 19 s (4 atoms, 480 k-points, spin-polarised, light settings) on 4 vCPUs (Intel Xeon), summing to 1.9 min.", "r²SCAN+rVV10 single point, 5 runs (spin-polarised, light settings): from 4 s (8 atoms, 240 k-points) to 25 s (16 atoms, 144 k-points) on 16 vCPUs, summing to 58 s.", "r²SCAN+rVV10 relaxation, 10 runs (spin-polarised): from 6 s (4 atoms, 648 k-points, 2 steps) to 78 s (4 atoms, 3,840 k-points, 6 steps) on 16 vCPUs, summing to 4.8 min.", "r²SCAN+rVV10 single point with band energies, 3 runs (8 atoms, 320 k-points, spin-polarised): from 11 s (bands at 15 k-points) to 44 s (bands at 307 k-points) on 16 vCPUs (Intel Xeon), summing to 70 s.", "Together these used 2.0 vCPU-hours."]}}